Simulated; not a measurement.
{"material": "amorphous SiO₂/largely crystalline HfO₂ with an oxide layer of 50% Ag and 50% Sn", "family": "dipole layers between amorphous silica and largely crystalline hafnia", "design": {"dopant": "Ag", "codopant": "Sn", "share": 50}, "added_cations_1e14_per_cm2": {"Ag": 3.63, "Sn": 3.63}, "method": "Learned potentials made this structure. NEP89 quenched the two films, and PET-MAD relaxed them, and then, with every mass set to 25 u, melted the middle of the stack at 5000 K, held it at 3200 K for 4.5 ps, cooled it to 1400 K in 9 ps and then to 100 K, and relaxed it. r²SCAN at 500 eV (PAW, Γ point, dipole correction) then relaxed it for up to 12 steps, towards 0.12 eV/Å. Atoms tagged 0 stayed where the potentials put them, and those tagged 2 moved as one body. The undoped stacks' and crystalline oxides' values were calculated beforehand in the DFT code, with the same PAW files. A threshold shift is the vacuum step of a blank, which is the same stack with a layer of HfO₂, less this stack's.", "check_against_measurements": "This method missed its check: for six elements, differences between mean shifts were 0.32 V off, where 0.25 was allowed and predicting no change gives 0.44. That supports a large change's direction, and not its size. The other quantities are unchecked. No measured shift was compared for Ag. No measured shift was compared for Sn.", "limits": "There is no silicon channel, gate metal or fixed charge, and the layer was put at the interface by hand. The potentials have no explicit long-range electrostatics. PET-MAD's energies favour large dipoles more than r²SCAN's do, so it probably exaggerates differences between layers. The slab's free faces can set its gap. The melt's height is fixed by an assumed volume for each oxide, which the added thickness mostly repeats.", "note": "This is one small glass. Its step scatters from glass to glass by 0.6 to 1.2 V, depending on the layer, so only the mean of many is a prediction. A state's shares are as the DFT code divides it among the atoms, and another division would give other shares.", "zero_of_the_shifts": "The blank only adds HfO₂ to HfO₂, which should shift nothing, yet its vacuum step lies 0.26 ± 0.05 V from that of the stack with no layer, for an unknown cause. So the zero of these shifts is unsure by about that much, and those from the blank were mostly more negative than the measured ones.", "threshold_shift_of_all_cells_V": {"mean": -0.548, "standard_error": 0.089, "cells": 108, "mean_from_the_stack_with_no_layer": -0.274}, "r2SCAN": {"vacuum_step_hafnia_less_silica_eV": 0.275, "slab_gap_eV": 2.357, "highest_filled_state_shares": {"O": 0.39, "Si": 0.01, "Hf": 0.02, "Sn": 0.01, "Ag": 0.57}, "lowest_empty_state_shares": {"O": 0.51, "Si": 0.04, "Hf": 0.03, "Sn": 0.18, "Ag": 0.25}, "threshold_shift_V": -1.698, "largest_force_left_eV_per_angstrom": 0.109, "dopants": {"Ag": {"effective_coordination_number": 2.73, "oxygen_bond_angstrom": 2.277, "share_of_its_oxygens_on_Si": 0.4, "share_of_its_oxygens_on_Hf": 0.4}, "Sn": {"effective_coordination_number": 5.05, "oxygen_bond_angstrom": 2.031, "share_of_its_oxygens_on_Si": 0.22, "share_of_its_oxygens_on_Hf": 0.72}}, "Si_O_Si_bridges": 44, "oxygens_on_one_Si": 8, "O_O_bonds": 0}, "structure_from_the_learned_potentials": {"cell_angstrom": [10.5, 10.5, 29.0], "elements": "O O Si O O O O O O Si Si O Si Si Si O O O Si O O O Si O O O Si Si O O Si O O O Si O Si O O Si O O O O O Si O Si O Si Si O O Si Si Si O O O O O Si O O O O Si Si O O O O Hf Hf O Hf O O Hf O Hf O O Hf Hf O Hf O Hf O O O O O O Hf O O O O O Hf O Hf O O Hf Hf O O Hf O O O O O O O O O Hf O O O O Hf O O Hf Hf Hf O O Hf O Hf Hf O O O O O Hf O O O O O O Sn Sn Ag O Sn Ag O Ag O O Ag Sn O", "tags": "100001000111110101000100000111101001000111011101100111001001000100101010111212121111222121222211111122111121212122212122121122121111222222221122111111111111111111", "positions_angstrom": [[5.269, 4.363, 10.205], [2.27, 1.735, 8.405], [4.449, 5.534, 6.207], [8.019, 7.15, 5.215], [8.524, 3.012, 6.439], [0.671, 4.494, 10.439], [5.318, 6.712, 5.467], [0.569, 9.319, 8.655], [6.514, 10.289, 7.705], [2.902, 1.531, 9.915], [2.067, 8.023, 11.688], [5.629, 8.853, 9.652], [9.316, 1.506, 12.204], [1.522, 0.31, 12.35], [6.81, 8.898, 8.523], [1.649, 9.604, 15.084], [5.598, 1.404, 5.842], [8.312, 9.028, 9.155], [6.651, 0.181, 6.107], [6.735, 7.722, 7.413], [9.37, 0.597, 7.858], [2.85, 0.519, 13.259], [8.494, 4.187, 7.552], [1.124, 5.967, 8.33], [9.398, 8.479, 6.906], [2.342, 7.92, 7.184], [1.857, 1.486, 6.817], [9.784, 3.675, 10.204], [3.162, 2.95, 10.601], [9.163, 8.45, 19.674], [3.165, 5.787, 13.62], [7.057, 4.287, 8.252], [10.411, 4.876, 16.958], [2.818, 5.676, 6.113], [5.484, 4.293, 8.597], [0.224, 1.071, 12.941], [4.62, 2.615, 6.34], [8.17, 0.663, 5.67], [8.886, 5.684, 7.136], [4.203, 9.554, 9.992], [1.139, 9.222, 12.236], [8.699, 4.486, 11.11], [1.88, 10.378, 6.585], [3.458, 8.649, 11.089], [9.786, 2.156, 10.764], [1.448, 5.787, 9.886], [4.791, 5.529, 7.803], [3.799, 4.381, 10.922], [4.365, 0.678, 10.318], [1.972, 9.331, 7.819], [1.638, 6.504, 6.864], [9.89, 4.943, 13.473], [8.352, 0.229, 12.104], [8.554, 4.33, 12.758], [9.27, 1.555, 6.535], [6.573, 7.714, 5.793], [1.15, 7.19, 10.644], [0.367, 1.914, 6.258], [4.869, 4.063, 5.608], [3.655, 4.685, 12.507], [4.868, 2.918, 7.941], [9.285, 6.987, 6.253], [3.149, 9.836, 8.811], [4.413, 6.118, 14.58], [9.59, 3.572, 8.58], [6.321, 9.27, 5.32], [2.991, 10.474, 14.812], [9.541, 9.507, 8.162], [1.811, 0.775, 10.827], [3.066, 2.214, 6.02], [3.023, 5.545, 10.121], [0.346, 6.641, 5.862], [5.884, 4.239, 19.459], [8.415, 6.479, 19.442], [10.231, 0.432, 20.053], [3.121, 0.75, 22.248], [5.248, 8.71, 19.055], [8.371, 9.841, 21.769], [8.312, 10.32, 19.498], [6.62, 7.436, 23.782], [9.341, 3.378, 17.834], [4.22, 3.697, 15.923], [7.806, 4.351, 18.843], [4.791, 0.085, 19.63], [10.12, 5.997, 22.259], [3.117, 4.623, 23.733], [8.374, 3.333, 23.356], [4.316, 7.486, 16.962], [4.872, 8.584, 23.353], [2.517, 7.051, 12.875], [1.372, 7.113, 21.967], [4.869, 1.868, 21.962], [4.871, 7.116, 21.964], [3.119, 9.874, 23.716], [8.424, 2.955, 16.1], [7.778, 1.155, 16.444], [6.63, 0.585, 20.19], [7.176, 4.936, 13.271], [6.534, 6.144, 20.171], [8.365, 1.537, 18.326], [10.119, 7.436, 23.782], [3.121, 5.996, 22.259], [3.053, 0.878, 20.187], [1.522, 4.922, 19.318], [2.7, 1.208, 15.886], [0.137, 3.364, 19.499], [6.62, 6.0, 22.256], [4.001, 7.123, 18.999], [10.125, 2.183, 23.776], [5.231, 2.442, 18.802], [8.371, 8.587, 23.354], [1.647, 10.439, 18.302], [8.376, 4.592, 21.776], [1.375, 1.867, 21.957], [1.366, 9.839, 21.769], [4.978, 5.302, 18.141], [6.623, 9.879, 23.725], [4.384, 0.153, 17.689], [4.876, 9.84, 21.77], [10.126, 4.625, 23.733], [1.369, 1.768, 19.214], [3.121, 2.18, 23.782], [8.187, 6.87, 17.584], [6.937, 8.53, 15.472], [4.866, 4.589, 21.777], [4.87, 3.332, 23.357], [10.33, 6.008, 19.964], [6.621, 4.626, 23.727], [0.728, 9.062, 19.489], [5.393, 9.131, 16.677], [0.692, 0.102, 16.512], [3.173, 5.671, 20.208], [8.369, 7.116, 21.965], [10.123, 0.748, 22.249], [6.621, 2.186, 23.778], [1.371, 8.583, 23.354], [6.621, 0.75, 22.25], [3.123, 7.433, 23.785], [10.12, 9.877, 23.724], [8.372, 1.867, 21.962], [2.569, 3.2, 18.534], [0.318, 1.898, 17.373], [1.374, 3.332, 23.355], [1.371, 4.588, 21.774], [9.735, 7.452, 15.041], [7.404, 9.767, 17.672], [5.891, 1.408, 16.002], [2.036, 5.377, 14.791], [8.569, 2.696, 13.024], [8.695, 8.443, 16.503], [3.754, 5.545, 16.415], [9.083, 8.957, 13.34], [2.376, 5.996, 17.791], [0.047, 5.654, 15.174], [6.377, 0.711, 11.422], [2.441, 8.175, 19.534], [6.192, 3.58, 14.719], [10.402, 8.969, 17.539], [9.235, 10.397, 15.71], [6.895, 6.797, 14.23], [4.211, 2.082, 17.044], [4.355, 9.688, 15.068]]}, "structure_after_r2SCAN": {"cell_angstrom": [10.5, 10.5, 29.0], "elements": "O O Si O O O O O O Si Si O Si Si Si O O O Si O O O Si O O O Si Si O O Si O O O Si O Si O O Si O O O O O Si O Si O Si Si O O Si Si Si O O O O O Si O O O O Si Si O O O O Hf Hf O Hf O O Hf O Hf O O Hf Hf O Hf O Hf O O O O O O Hf O O O O O Hf O Hf O O Hf Hf O O Hf O O O O O O O O O Hf O O O O Hf O O Hf Hf Hf O O Hf O Hf Hf O O O O O Hf O O O O O O Sn Sn Ag O Sn Ag O Ag O O Ag Sn O", "tags": "100001000111110101000100000111101001000111011101100111001001000100101010111212121111222121222211111122111121212122212122121122121111222222221122111111111111111111", "positions_angstrom": [[5.288, 4.36, 10.2], [2.27, 1.735, 8.405], [4.449, 5.534, 6.207], [8.019, 7.15, 5.215], [8.524, 3.012, 6.439], [0.727, 4.47, 10.415], [5.318, 6.712, 5.467], [0.569, 9.319, 8.655], [6.514, 10.289, 7.705], [2.906, 1.523, 9.91], [2.068, 8.023, 11.672], [5.629, 8.844, 9.643], [9.34, 1.51, 12.173], [1.536, 0.311, 12.321], [6.81, 8.898, 8.523], [1.775, 9.62, 15.015], [5.598, 1.404, 5.842], [8.312, 9.027, 9.147], [6.651, 0.181, 6.107], [6.735, 7.722, 7.413], [9.37, 0.597, 7.858], [2.894, 0.544, 13.164], [8.494, 4.187, 7.552], [1.124, 5.967, 8.33], [9.398, 8.479, 6.906], [2.342, 7.92, 7.184], [1.857, 1.486, 6.817], [9.824, 3.675, 10.2], [3.185, 2.945, 10.57], [9.188, 8.526, 19.517], [3.194, 5.788, 13.579], [7.057, 4.287, 8.252], [10.539, 4.943, 16.996], [2.818, 5.676, 6.113], [5.484, 4.293, 8.597], [0.244, 1.078, 12.913], [4.62, 2.615, 6.34], [8.17, 0.663, 5.67], [8.886, 5.684, 7.136], [4.206, 9.552, 9.99], [1.144, 9.225, 12.212], [8.774, 4.514, 11.107], [1.88, 10.378, 6.585], [3.463, 8.642, 11.077], [9.815, 2.154, 10.736], [1.476, 5.784, 9.88], [4.791, 5.529, 7.803], [3.813, 4.376, 10.904], [4.373, 0.672, 10.305], [1.972, 9.331, 7.819], [1.638, 6.504, 6.864], [9.969, 4.894, 13.501], [8.367, 0.242, 12.051], [8.628, 4.344, 12.757], [9.27, 1.555, 6.535], [6.573, 7.714, 5.793], [1.16, 7.192, 10.614], [0.367, 1.914, 6.258], [4.869, 4.063, 5.608], [3.662, 4.67, 12.477], [4.868, 2.918, 7.941], [9.285, 6.987, 6.253], [3.149, 9.836, 8.811], [4.469, 6.177, 14.473], [9.59, 3.572, 8.58], [6.321, 9.27, 5.32], [3.089, 10.521, 14.723], [9.541, 9.507, 8.162], [1.801, 0.766, 10.789], [3.066, 2.214, 6.02], [3.054, 5.544, 10.088], [0.346, 6.641, 5.862], [5.921, 4.309, 19.355], [8.453, 6.564, 19.295], [10.269, 0.51, 19.897], [3.149, 0.845, 22.085], [5.342, 8.81, 18.909], [8.399, 9.937, 21.607], [8.356, 10.395, 19.357], [6.648, 7.532, 23.62], [9.376, 3.422, 17.773], [4.276, 3.775, 15.798], [7.844, 4.43, 18.726], [4.838, 0.179, 19.486], [10.149, 6.092, 22.097], [3.145, 4.718, 23.57], [8.402, 3.428, 23.193], [4.446, 7.556, 16.843], [4.9, 8.68, 23.191], [2.508, 7.025, 12.825], [1.4, 7.209, 21.804], [4.898, 1.963, 21.8], [4.9, 7.211, 21.802], [3.147, 9.969, 23.553], [8.552, 3.043, 15.979], [7.879, 1.24, 16.277], [6.676, 0.672, 20.031], [7.253, 4.994, 13.218], [6.547, 6.247, 20.003], [8.408, 1.607, 18.18], [10.148, 7.531, 23.619], [3.149, 6.092, 22.097], [3.101, 0.981, 20.033], [1.549, 5.017, 19.106], [2.778, 1.276, 15.76], [0.187, 3.434, 19.392], [6.648, 6.095, 22.094], [4.089, 7.219, 18.881], [10.153, 2.278, 23.613], [5.271, 2.526, 18.679], [8.399, 8.682, 23.192], [1.706, 10.495, 18.195], [8.404, 4.687, 21.614], [1.403, 1.962, 21.795], [1.395, 9.934, 21.606], [5.024, 5.348, 18.02], [6.651, 9.974, 23.563], [4.469, 0.234, 17.536], [4.904, 9.935, 21.607], [10.154, 4.721, 23.571], [1.423, 1.847, 19.082], [3.149, 2.275, 23.62], [8.234, 6.934, 17.429], [7.04, 8.614, 15.317], [4.895, 4.685, 21.614], [4.898, 3.428, 23.195], [10.374, 6.119, 19.798], [6.65, 4.721, 23.565], [0.791, 9.122, 19.377], [5.502, 9.209, 16.568], [0.778, 0.157, 16.405], [3.184, 5.771, 20.043], [8.398, 7.211, 21.802], [10.151, 0.843, 22.087], [6.649, 2.281, 23.616], [1.399, 8.678, 23.191], [6.649, 0.846, 22.088], [3.152, 7.529, 23.623], [10.148, 9.972, 23.562], [8.4, 1.962, 21.8], [2.601, 3.284, 18.363], [0.366, 1.949, 17.25], [1.402, 3.427, 23.193], [1.399, 4.683, 21.612], [9.846, 7.455, 14.962], [7.481, 9.844, 17.503], [5.991, 1.533, 15.882], [2.091, 5.368, 14.746], [8.596, 2.706, 12.98], [8.783, 8.506, 16.37], [3.859, 5.621, 16.323], [9.1, 8.928, 13.26], [2.451, 6.126, 17.628], [0.128, 5.663, 15.179], [6.396, 0.727, 11.409], [2.551, 8.3, 19.398], [6.286, 3.684, 14.698], [10.474, 9.023, 17.415], [9.338, 10.449, 15.561], [6.977, 6.88, 14.105], [4.279, 2.168, 16.915], [4.483, 9.78, 14.943]]}, "run_times": ["melt and quench of 2 cells with the learned potential PET-MAD, 64 runs (162 atoms): 2,588 to 4,811 s each on 4 vCPUs (AMD EPYC, Intel Xeon).", "r²SCAN relaxation, 127 runs (162 atoms): 123 to 1,212 s each on 16 vCPUs (AMD EPYC, Intel Xeon).", "HSE06 single point, 3 runs (162 atoms): 427 to 565 s each on 16 vCPUs (AMD EPYC)."]}